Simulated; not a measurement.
{"material": "amorphous Sn₇Te₆₂S₃₁", "family": "selector and phase-change alloys", "design": {"base": "Te", "second": "Sn", "second_percent": 7, "third": "S", "third_percent": 31, "fourth": null, "fourth_percent": 0}, "nominal_atomic_percent": {"S": 31.0, "Sn": 7.0, "Te": 62.0}, "method": "One cell of this glass, which learned potentials quenched from the melt and DFT then relaxed. One cell's values scatter about the glass's. The melts were cooled under a load, which was chosen to bring six trial glasses near their measured densities. So fast a quench leaves more disorder than a real glass has, and the composition may really crystallise or unmix. VASP then calculated the cells in r²SCAN+rVV10 at one k-point, without spin. A cell counts as relaxed if no force is over 0.15 eV/Å. A learned potential proposes how the ions follow a strain or a field, and directions in which it slides are pinned. That can leave one cell's modulus a fifth too high. The moduli are Voigt's averages, an upper bound. Neighbours are counted within 0.4 Å of the sum of their covalent radii but not across four-membered rings, and their means are over the atoms. The mean bond length averages each kind of bond's median. The formation energy is from the elements' crystals and molecules, whose runs had their own cutoff and k-meshes, with no correction. The electrons' responses are plain r²SCAN's. The spectrum is of independent electrons on a finer mesh, with the empty bands raised by HSE06's shift. Tauc's line is fitted where α is 100,000 to 400,000 per cm. The index is at 1550 nm, from that spectrum alone. The index leaves out the defects' absorption, below the Tauc gap or under 0.25 eV in r²SCAN. A nearly gapless cell's index can be a fifth from the others'.", "check_against_measurements": {"summary": "Against measurements on chalcogenide films and glasses, this method's mean error, and its root-mean-square error in a change, were: density 3% low and 4% (32 cases, and 1 with no value); Young's modulus 14% low and 20% (32 cases); index 7% high and 11% (18 cases); dielectric constant κ 4% high and 24% (8 cases, and 2 with no value); Tauc gap 22% low and 29% (27 cases). Over amorphous materials of all sorts, they were 1% high and 2% for 50 bond lengths, and 1% high and 13% for 53 coordination numbers. Between like materials the Tauc gap did no better than predicting no change. There were too few cases to judge dielectric constant κ. No formation energy or thermal conductivity was compared.", "properties": {"density": {"bar": "met", "least_change_taken_as_resolved": "10%"}, "Young's modulus": {"bar": "missed, with an error in a change of 20%, against a bar of 13% and 44% for predicting no change", "least_change_taken_as_resolved": "22%"}, "refractive index": {"bar": "missed, with an error in a change of 11%, against a bar of 3.5% and 22% for predicting no change", "least_change_taken_as_resolved": "13%"}, "mean bond length": {"bar": "missed, with an error in a change of 2.7% among films, against a bar of 2% and 22% for predicting no change", "least_change_taken_as_resolved": "4%"}, "mean coordination number": {"bar": "missed, with an error in a change of 13% (15% among films), against a bar of 10% and 69% for predicting no change", "least_change_taken_as_resolved": "17%"}}, "failed": {"Tauc gap, between like materials": "an error in a change of 29%, against a bar of 9% and 24% for predicting no change"}}, "atoms_in_the_cell": {"S": 31, "Sn": 7, "Te": 62}, "density_g_per_cm3": 4.901, "youngs_modulus_gpa": 16.174, "mean_coordination": 2.3, "mean_bond_length_angstrom": 2.627, "formation_energy_ev_per_atom": 0.062, "bulk_modulus_gpa": 15.01, "shear_modulus_gpa": 6.124, "failures": [], "structure_from_the_learned_potential": {"cubic_cell_side_angstrom": 14.616, "positions_angstrom": {"S": [[13.054, 8.247, 4.705], [12.889, 7.744, 0.905], [7.911, 2.427, 2.95], [9.836, 14.153, 2.748], [10.418, 12.494, 11.677], [14.279, 8.92, 7.614], [7.689, 11.354, 6.787], [11.671, 11.518, 5.992], [6.446, 5.756, 5.147], [11.039, 10.679, 2.287], [10.678, 6.513, 7.595], [2.678, 7.709, 9.935], [13.293, 12.034, 9.54], [4.707, 4.867, 12.724], [1.128, 5.137, 5.772], [2.703, 3.519, 10.594], [13.992, 9.347, 1.37], [4.347, 9.294, 3.733], [14.063, 8.892, 11.792], [10.805, 9.212, 12.91], [12.835, 4.11, 1.274], [2.435, 11.376, 1.58], [4.524, 3.21, 3.374], [1.33, 6.461, 0.116], [14.241, 2.755, 1.77], [10.762, 9.523, 9.508], [13.743, 4.779, 5.6], [7.866, 0.071, 12.416], [13.489, 11.952, 13.321], [13.96, 5.797, 9.022], [8.349, 11.84, 14.587]], "Sn": [[11.065, 9.663, 4.502], [8.791, 10.504, 12.571], [12.395, 10.489, 8.019], [0.264, 7.902, 9.821], [11.202, 6.908, 10.129], [12.25, 10.681, 11.45], [12.908, 6.777, 6.831]], "Te": [[3.361, 0.892, 0.864], [7.07, 8.138, 13.214], [14.321, 5.171, 12.638], [6.757, 2.517, 0.698], [5.942, 2.813, 12.368], [3.025, 7.593, 6.722], [10.658, 2.904, 8.061], [2.708, 1.712, 3.916], [8.674, 8.544, 5.171], [10.354, 5.364, 13.562], [7.011, 11.335, 10.467], [6.536, 12.526, 2.962], [7.759, 0.366, 8.622], [10.011, 3.305, 1.995], [9.582, 6.404, 3.652], [3.158, 8.146, 12.268], [6.527, 13.253, 13.825], [4.201, 0.039, 5.719], [9.156, 1.459, 14.047], [4.065, 2.959, 7.308], [7.568, 3.655, 5.759], [2.645, 4.991, 1.458], [11.986, 3.827, 11.792], [11.925, 12.934, 2.682], [1.556, 13.19, 10.703], [0.785, 12.592, 2.781], [12.809, 14.456, 6.539], [11.23, 2.875, 4.471], [1.162, 11.435, 5.357], [6.33, 8.083, 9.326], [1.384, 2.985, 12.55], [2.37, 12.421, 13.298], [0.855, 14.595, 0.045], [6.276, 8.002, 2.531], [13.207, 6.12, 2.784], [4.106, 5.214, 4.954], [8.891, 12.341, 8.549], [8.734, 12.914, 4.631], [11.423, 12.948, 13.985], [3.702, 1.066, 9.475], [2.875, 11.495, 9.007], [12.134, 1.023, 13.372], [4.109, 0.706, 12.691], [14.258, 2.055, 7.693], [4.356, 12.106, 4.58], [7.778, 4.169, 8.569], [1.008, 14.004, 6.468], [5.224, 9.274, 7.012], [8.761, 7.404, 1.106], [4.448, 10.585, 12.161], [9.318, 0.993, 6.309], [10.841, 0.88, 9.91], [8.641, 5.939, 11.455], [2.198, 8.291, 3.906], [5.121, 5.637, 0.39], [4.985, 13.316, 8.432], [5.343, 5.517, 9.007], [13.606, 1.325, 10.363], [1.839, 8.898, 0.89], [13.467, 1.303, 3.896], [5.355, 9.605, 0.361], [1.719, 4.366, 8.211]]}}, "structure_relaxed_by_dft": {"cubic_cell_side_angstrom": 14.886, "positions_angstrom": {"S": [[13.126, 8.301, 4.831], [12.996, 7.91, 0.726], [8.005, 1.916, 3.149], [10.017, 14.28, 2.911], [10.581, 12.643, 11.984], [14.529, 9.188, 7.834], [7.816, 11.557, 7.028], [12.02, 11.818, 6.3], [6.571, 5.602, 4.976], [11.377, 10.819, 2.545], [10.955, 6.674, 7.759], [2.726, 8.074, 9.982], [13.651, 12.182, 10.034], [4.869, 4.936, 13.174], [1.207, 5.222, 5.927], [3.01, 3.75, 10.764], [14.216, 9.275, 1.516], [4.351, 9.725, 3.462], [14.251, 8.977, 12.06], [10.874, 9.321, 13.118], [12.836, 4.002, 1.053], [2.06, 11.545, 1.437], [4.348, 3.153, 3.294], [1.199, 6.493, 0.111], [14.399, 2.916, 1.719], [11.008, 9.783, 9.709], [14.089, 5.051, 5.664], [8.079, 0.151, 12.657], [13.541, 11.94, 13.769], [14.34, 6.033, 9.121], [8.392, 12.075, 14.851]], "Sn": [[11.359, 9.952, 4.848], [8.919, 10.723, 12.858], [12.73, 10.794, 8.349], [0.281, 8.145, 10.037], [11.49, 7.096, 10.257], [12.426, 10.774, 11.771], [13.193, 6.975, 6.986]], "Te": [[3.499, 0.764, 0.81], [7.33, 8.282, 13.729], [14.595, 5.125, 12.678], [6.967, 2.466, 0.897], [6.183, 2.942, 12.828], [3.073, 7.851, 6.644], [10.781, 3.014, 8.213], [2.658, 1.59, 4.048], [8.819, 8.927, 5.353], [10.666, 5.477, 13.562], [7.03, 11.29, 10.757], [6.819, 12.919, 3.171], [7.987, 0.183, 8.722], [9.847, 3.184, 2.246], [9.71, 6.695, 3.989], [3.748, 8.202, 12.157], [6.702, 13.562, 13.982], [4.238, 0.092, 5.898], [9.38, 1.426, 14.366], [4.207, 3.087, 7.444], [7.724, 3.648, 5.911], [2.456, 4.945, 1.494], [12.234, 3.764, 11.897], [12.142, 13.108, 2.777], [1.833, 13.911, 11.222], [0.844, 12.938, 2.921], [13.09, 14.843, 6.587], [11.543, 3.113, 4.461], [1.131, 11.566, 5.337], [6.72, 8.289, 8.798], [1.525, 3.071, 12.54], [2.036, 12.52, 13.724], [0.979, 0.017, 14.828], [6.405, 8.141, 2.721], [12.833, 6.077, 2.389], [4.223, 5.083, 4.887], [9.152, 12.504, 8.74], [9.008, 13.075, 4.899], [11.579, 13.191, 14.261], [3.998, 1.31, 9.726], [2.791, 12.132, 9.383], [12.334, 0.97, 13.481], [4.295, 0.873, 12.959], [14.621, 2.093, 7.787], [4.562, 12.502, 4.634], [7.951, 4.415, 8.71], [0.925, 14.102, 6.486], [5.034, 9.75, 7.104], [8.688, 7.098, 1.321], [4.69, 10.789, 12.419], [9.545, 0.993, 6.5], [11.098, 0.979, 10.06], [8.979, 6.078, 11.427], [2.39, 8.483, 3.828], [4.952, 5.63, 0.605], [5.097, 13.684, 8.719], [5.474, 5.814, 8.874], [13.886, 1.396, 10.45], [1.683, 8.812, 0.741], [13.645, 1.454, 3.857], [5.507, 9.567, 0.487], [1.846, 4.493, 8.365]]}}, "run_times": ["melt and quench on a learned NEP in LAMMPS, and an anneal on PET-MAD-S 1.6, 6 runs (100 atoms): 1,068 to 1,328 s each on 4 vCPUs (AMD EPYC).", "r²SCAN+rVV10 relaxation in VASP, 6 runs (100 atoms): 1,024 to 2,217 s each on 16 vCPUs (AMD EPYC, Intel Xeon).", "a step, with no result, 4 runs: 135 to 4,062 s each on 16 vCPUs (AMD EPYC, Intel Xeon).", "r²SCAN+rVV10 elastic constants in VASP, 6 runs (100 atoms): 1,662 to 2,381 s each on 16 vCPUs (AMD EPYC, Intel Xeon).", "HSE06 levels in VASP, 4 runs (100 atoms): 150 to 346 s each on 16 vCPUs (AMD EPYC).", "r²SCAN optical spectrum in VASP, 4 runs (100 atoms): 559 to 859 s each on 16 vCPUs (AMD EPYC, Intel Xeon)."]}